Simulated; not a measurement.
{"formula": "CaYPt2", "space_group": "P4/mmm", "property": "phonon-limited electrical resistivity", "method": {"name": "Harmonic phonons and their coupling to the electrons by linear response in r²SCAN, without spin–orbit coupling, and then the Boltzmann equation, whose result our own script scales to the converged plasma energy", "program": "dft", "known_error": "In our tests it gave 0.35 to 1.6 times the measured resistivities of 37 compounds, and typically 0.85 times."}, "notes": ["The mesh of phonons stands for a supercell 12 Å wide. The electrons' smearing of 0.4 eV, with which the phonons were calculated, can hide a weak charge-density wave. For the sums over the Fermi surface, the phonons and their coupling were interpolated onto a much denser mesh.", "The resistivity that is given without an axis is the inverse of the conductivity's mean over directions, the mean free path is a mean too, and the plasma energy a root mean square.", "Spin–orbit coupling is left out, which may matter with Pt.", "In our tests on 20 superconductors, λ in r²SCAN was typically 1.5 times the value inferred from experiment."], "caution": "The crystal's structure or ground state is in some doubt; see the notes after the results.", "values": {"resistivity_300K_microohm_cm": 6.9, "resistivity_by_axis_300K_microohm_cm": {"a": 6.9, "c": 7.0}, "resistivity_rise_300K_percent_per_K": 0.34, "resistivity_77K_microohm_cm": 1.5, "resistivity_of_8nm_wire_along_best_of_three_axes_300K_microohm_cm": 13, "current_weighted_mean_free_path_300K_nm": 18, "drude_lifetime_300K_fs": 19, "electronic_thermal_conductivity_by_wiedemann_franz_300K_W_per_m_K": 110, "plasma_energy_eV": 6.1, "plasma_energy_by_axis_eV": {"a": 6.1, "c": 6.2}, "root_mean_square_fermi_speed_1e6_m_per_s": 0.87, "states_of_both_spins_at_fermi_level_per_eV_per_atom": 0.4, "electron_phonon_coupling_lambda": 0.21, "transport_electron_phonon_coupling": 0.23, "phonon_energy_below_which_half_of_the_transport_coupling_lies_meV": 7.7, "phonon_energy_below_which_half_of_the_resistivity_at_77K_lies_meV": 7.5}, "structure": {"cell": {"a": 3.475, "c": 7.005}, "sites": [["Ca", "1a", 0, 0, 0], ["Y", "1b", 0, 0, 0.5], ["Pt", "2h", 0.5, 0.5, 0.2675]], "relaxed_in": "r²SCAN", "starting_structure": "a calculated one from the Alexandria database"}, "ground_state": {"method": "r²SCAN", "program": "dft", "energy_above_hull_meV_per_atom": 27, "magnetic_order": "none"}, "notes_on_the_results": {"notes": ["In μΩ cm, the resistivity is 1207 times the transport coupling, λ_tr, over the square of the plasma energy in eV, times 0.98 for how fully 300 K excites the phonons, and times 0.96 for the rest: the current favours the states that scatter least, and the bands change within kT of the Fermi level. The rise with temperature and the value at 77 K are by Ziman's formula, which at 77 K lay 10 to 80% above the full Boltzmann equation in our tests.", "The wire is a square one along a, the best of three directions at right angles, whose walls scatter every electron diffusely. Wires in other directions may differ: in our two tests on cubic metals, they gave up to 7% more in NiAl, and about twice as much in ReO₃.", "The mean free path isn't scaled to the converged plasma energy, and its convergence with the mesh for the Fermi surface wasn't checked. With an eighth of the points on the mesh for the Fermi surface, the resistivity comes out 2% higher, and changes by up to 3% along single directions, and the wire's differs by 1%. The full mesh's density of states is within 3% of the converged one. The phonons' own mesh wasn't refined. At q = (0, 0, 0.5), q = (0.5, 0, 0.5) and q = (0.5, 0.5, 0.5) in the reciprocal axes of the cell that is given, where a distortion would double the primitive cell, the phonons are merely interpolated, so an instability there could be missed.", "The remaining notes are on the crystal's structure and ground state.", "The crystal lies 27 meV per atom above another structure of this formula, one built by analogy with a form of LuYPt₂, in space group Pmn2_1."]}, "run_times": {"this_property": ["r²SCAN single point (4 atoms, 100 k-points): 4 s on 4 vCPUs (Intel Xeon).", "r²SCAN relaxation (4 atoms, 432 k-points, 4 steps): 10 s on 4 vCPUs (Intel Xeon).", "r²SCAN relaxation (4 atoms, 2,560 k-points, 4 steps): 20 s on 16 vCPUs (Intel Xeon).", "r²SCAN DFPT electron–phonon coupling with its ground state, Boltzmann resistivity and Eliashberg equations (4 atoms, 432 k-points, 16-point q-mesh, 8,192-point fine k- and q-mesh): 24 min on 16 vCPUs (Intel Xeon).", "Together these used 6.6 vCPU-hours."]}}